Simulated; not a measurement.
{"title": "Ligand's substitution by a radical, on hydroxylated monoclinic HfO₂(-111), with 2.3 terminal OH and 2.3 bridging OH per nm²: first Hf(NMe₂)₄ binds at O–H and loses NMe₂ as HNMe₂; and in this step the radical O replaces the grafted group's NMe₂, which leaves as a radical", "sort": "ligand's substitution by a radical", "process": "Steps of this sort occur in a plasma's half-cycle of atomic layer deposition. These molecules and this surface are one of many combinations that were calculated for comparison, and need not be a working process.", "equation": "O–Hf(NMe₂)₃* + O → O–HfO(NMe₂)₂* + NMe₂", "notation": "A star marks what is bound to the surface. The atoms before a grafted atom count the surface's hydrogens that its ligands have taken, and it may be bonded to more. NMe₂ is dimethylamido.", "surface": "hydroxylated monoclinic HfO₂(-111), with 2.3 terminal OH and 2.3 bridging OH per nm², carrying the product of O–H* + Hf(NMe₂)₄ → O–Hf(NMe₂)₃* + HNMe₂. Its Hf atom is bonded to two O of the face's own", "molecules": ["Hf(NMe₂)₄, tetrakis(dimethylamido)hafnium (TDMAH)", "O, oxygen atom"], "series": [{"series": "on several surfaces: first Hf(NMe₂)₄ binds at X–H and loses NMe₂ as HNMe₂; and in this step the radical O replaces the grafted group's NMe₂, which leaves as a radical", "what_changes": "the surface", "here": "hydroxylated monoclinic HfO₂(-111), with 2.3 terminal OH and 2.3 bridging OH per nm²"}, {"series": "on hydroxylated monoclinic HfO₂(-111), with 2.3 terminal OH and 2.3 bridging OH per nm²: first HfL₄ binds at O–H and loses L as HL; and in this step the radical O replaces the grafted group's L, which leaves as a radical", "what_changes": "the ligand L", "here": "NMe₂"}, {"series": "on hydroxylated monoclinic HfO₂(-111), with 2.3 terminal OH and 2.3 bridging OH per nm²: first a precursor of Hf binds at O–H and loses NMe₂ as HNMe₂; and in this step the radical O replaces the grafted group's NMe₂, which leaves as a radical", "what_changes": "the rest of the precursor", "here": "Hf(NMe₂)₄"}, {"series": "on hydroxylated monoclinic HfO₂(-111), with 2.3 terminal OH and 2.3 bridging OH per nm²: first Hf(NMe₂)₄ binds at O–H and loses NMe₂ as HNMe₂; and in this step the radical R replaces the grafted group's NMe₂, which leaves as a radical", "what_changes": "the radical R", "here": "O"}], "method": {"slab": "The slab was cut from the bulk crystal, with 3 trilayers, of which the lowest is held. Water was split on it, at places that were sought with the learned potential PET-MAD and ranked in r²SCAN+rVV10. Its back has the same ending, which is held too. The cell has r²SCAN+rVV10's own lattice constants. A terminal OH can lean over to bridge two Hf at almost no change of energy, so an adsorbate can move it. On the like face of ZrO₂ every OH is bridging. For this record DFT relaxed all but the 45 held atoms of the slab's 153 (Hf₃₇C₆H₂₉N₃O₇₈), in a periodic cell of 11.87 by 12.09 Å at 114° (1.31 nm²) that is 30 Å high.", "dft": "Plane-wave PAW DFT in our DFT code, with a cutoff of 540 eV (around which the plane waves fade out), the Γ point alone, Gaussian smearing of 0.01 eV and a dipole correction. Each gas is one molecule in a box, at the same cutoff. Structures were converged on r²SCAN+rVV10's own forces, to 0.03 eV/Å unless a doubt says otherwise, by our optimiser, in which a learned potential only chooses the next point. Each energy is then a single point with a search for lower electronic states, magnetic ones included. The values in HSE06-D3(BJ), rev-vdW-DF2 and RPBE are such single points on r²SCAN+rVV10's structures, and not those methods' own minima or saddles. RPBE has no dispersion term, so can put a state that dispersion binds, as it does a large adsorbed molecule, far too high.", "search": "Paths were searched with the potential PET-MAD (PET-MAD-S 1.6, learned from r²SCAN without spin), with D3(BJ) added. From 3 choices of reacting atoms it relaxed 188 poses with the bonds half made, tried to climb from 3 of them to saddles, and drove the bonds from 52 other starts, and found 1 path. One of the lowest paths was then tried in DFT. A path, or another reaction altogether, may exist.", "zero_point_terms": "They are harmonic, from the vibrations of 16 atoms at and around the reacting bonds, with all the others held. Each is for r²SCAN+rVV10's own states, and needn't suit a method whose value is between others.", "warnings": "The optimiser's points go through the program's interface for dynamics, which can warn of a trajectory's energy whenever the search jumps to an unrelated structure. A real change of electronic state at a given structure shows against its single point, and is then listed as a doubt."}, "known_errors": ["This sort of step hasn't been checked against measurements. Where 17 of our saddles' energies from the gas were set against experiments, mostly for small molecules on silicon and metals, r²SCAN+rVV10 was off by 0.38 eV on average (70% of their mean size), and too low in 16. On the same structures the error was 0.30 eV (55%) in rev-vdW-DF2, 0.28 eV (51%) in RPBE.", "In 97 random steps of this kind, searched with one potential, a second search with twice the tries found a path more than 0.1 eV lower, or one with no barrier, in 16, where barriers averaged 0.9 eV. Three slower ones hadn't ended, and neither search can find a mechanism that wasn't among its routes.", "On our structures, mostly of non-metals, VASP's single points repeated 133 of r²SCAN+rVV10's barriers to 0.008 eV on average (1% of their mean size), and 159 reaction energies to 0.012 eV (1%). A finer k-mesh moved such values by under 0.01 eV on average (under 1%), and by 0.17 eV at most.", "Energies are electronic ones, extrapolated to no smearing, with no zero-point, thermal or entropy terms and no spin–orbit coupling. They hold for this slab and coverage, and the slab's size wasn't varied for this case."], "doubts": ["Some of these results are doubtful; see the notes after them."], "reacting_bonds": {"where_the_product's_search_began": "at the grafted Hf", "bonds_to_form": ["Hf126–O154"], "bonds_to_break": ["Hf126–N146"]}, "outcome": "No path for this step was found, so the barrier is unknown. One search ended thus: “The path has a hump, at which no saddle was found.” The product is the lowest that a separate search with the potential found, relaxed by DFT.", "values": [{"quantity": "barrier", "definition": "No path was found.", "eV": null}, {"quantity": "reaction energy"}], "states": {"about": "All of these are r²SCAN+rVV10's, unless a key names another method. An atom's number is its place in the cell, and a bonded neighbour is any atom within about 1.3 times the sum of the covalent radii, which at a saddle can be a mere contact. Atoms' moments are Hirshfeld's. A slab's gap and edges are those of the whole thin slab at its k-points, surface states and underside included, so they aren't the material's own. Where a molecule has no bound empty level, its LUMO is a state of its box. The dipole is the whole cell's, and is positive where its positive end is on top.", "in_order": [{"state": "the surface before the step", "is": "a minimum", "lengths_Å": {"Hf126–N146": 2.17}, "bonded_neighbours_Å": {"Hf126": "O120 1.91, O109 2.19, N128 2.06, N146 2.17, N137 2.19, C145 2.67", "N146": "C147 1.47, C145 1.48, Hf126 2.17, Hf100 2.36"}, "bader_charges_e": {"Hf126": 2.49, "N146": -1.27}, "gap_eV": {"r²SCAN+rVV10": 3.42, "HSE06-D3(BJ)": 4.4}, "band_edges_from_the_vacuum_eV": {"r²SCAN+rVV10": {"highest_filled": -5.02, "lowest_empty": -1.61}, "HSE06-D3(BJ)": {"highest_filled": -5.63, "lowest_empty": -1.22}}, "dipole_e_Å": 0.43}, {"state": "the arriving gas", "is": "an atom of O", "bonded_neighbours_Å": {"O154": "none"}, "bader_charges_e": {"O154": 0.0}, "moments_muB": {"molecule": 2.0, "O154": 2.0}}, {"state": "the surface after the step", "is": "a minimum", "lengths_Å": {"Hf126–O154": 2.01}, "bonded_neighbours_Å": {"Hf126": "O120 1.91, O154 2.01, O109 2.15, N128 2.17, N137 2.18, C129 2.62, C136 2.85", "O154": "Hf126 2.01"}, "bader_charges_e": {"Hf126": 2.52, "O154": -0.73}, "moments_muB": {"cell": 1.0, "O154": 0.88}, "gap_eV": {"r²SCAN+rVV10": 0.95, "HSE06-D3(BJ)": 2.22}, "band_edges_from_the_vacuum_eV": {"r²SCAN+rVV10": {"highest_filled": -6.3, "lowest_empty": -5.35}, "HSE06-D3(BJ)": {"highest_filled": -6.9, "lowest_empty": -4.69}}, "dipole_e_Å": 0.02, "other_bonds_since_the_reactants": "Hf100–N128 and Hf126–C129 formed"}, {"state": "the leaving gas", "is": "a molecule of C₂H₆N", "bonded_neighbours_Å": {"N146": "C147 1.43, C145 1.43"}, "bader_charges_e": {"N146": -0.78}, "moments_muB": {"molecule": 1.0, "N146": 0.74}, "homo_lumo_gap_eV": {"r²SCAN+rVV10": 3.26, "HSE06-D3(BJ)": 4.39}}]}, "structures": {"about": "Positions in Å of the reacting groups and the atoms that hold them, with the vacuum along +z. The slab is periodic in its plane, so two bonded atoms may be printed a cell apart. The minima and saddles are r²SCAN+rVV10's.", "the surface before the step": "Hf100 10.77 6.82 14.96; O109 10.35 8.92 15.47; O120 8.07 8.78 16.75; Hf126 9.80 8.79 17.58; N128 9.36 8.61 19.59; C129 10.22 8.77 20.74; C136 9.41 11.62 17.89; N137 10.60 10.82 17.51; C145 12.12 7.52 17.87; N146 10.89 6.93 17.31; C147 10.52 5.76 18.12; H148 12.37 8.47 17.37; H149 12.03 7.67 18.95; H150 12.98 6.86 17.69; H151 9.51 5.44 17.88; H152 11.21 4.93 17.93; H153 10.57 6.00 19.19", "the surface after the step": "Hf100 10.77 6.81 14.95; O109 10.36 8.91 15.47; O120 8.08 8.82 16.77; Hf126 9.82 8.79 17.55; N128 10.88 6.92 17.30; C129 12.08 7.52 17.90; C136 9.43 11.59 17.90; N137 10.62 10.81 17.48; O154 9.70 8.67 19.56"}, "notes_on_the_results": {"doubts": ["One of the potential's lowest adsorbed complexes reacted as DFT relaxed it, by this step or another, so there may be a way with no barrier, or a deeper well before the saddle."]}, "run_times": ["search for the lowest product with the learned potential PET-MAD and D3(BJ), 2 runs (154 to 163 atoms): 668 to 736 s each on 16 vCPUs (AMD EPYC).", "first guesses at the step's saddles with the learned potential PET-MAD and D3(BJ) (163 atoms): 468 s on 16 vCPUs (Intel Xeon).", "relaxations with a learned potential, and not DFT (153 atoms): 112 s on one shared H100.", "checks of the proposed structures with the learned potential PET-MAD and D3(BJ) (163 atoms): 74 s on 8 vCPUs (AMD EPYC).", "r²SCAN+rVV10 relaxation in our DFT code, with the learned potential PET-MAD choosing the steps, 12 runs (126 to 154 atoms): 44 to 1,211 s each on 16 vCPUs (AMD EPYC, Intel Xeon).", "r²SCAN+rVV10 single point in our DFT code, with a search for lower electronic states, 12 runs (126 to 154 atoms): 99 to 359 s each on 16 vCPUs (AMD EPYC, Intel Xeon, Intel Xeon 6975P-C).", "r²SCAN+rVV10 relaxation of a molecule in our DFT code, with the learned potential PET-MAD choosing the steps (37 atoms): 97 s on 16 vCPUs (AMD EPYC).", "r²SCAN+rVV10 single point of a molecule in our DFT code, with a search for lower electronic states (37 atoms): 53 s on 16 vCPUs (AMD EPYC).", "search for the step's paths with the learned potential PET-MAD and D3(BJ) (154 atoms): 10,878 s on 16 vCPUs (AMD EPYC).", "r²SCAN+rVV10 relaxation of a molecule in our DFT code, with the learned potential PET-MAD choosing the steps, 2 runs (1 to 9 atoms): 26 to 164 s each on 8 vCPUs (AMD EPYC, Intel Xeon).", "r²SCAN+rVV10 single point of a molecule in our DFT code, with a search for lower electronic states, 2 runs (1 to 9 atoms): 25 to 48 s each on 8 vCPUs (AMD EPYC, AMD EPYC 9755).", "r²SCAN+rVV10 search for saddles and their ends in our DFT code, with the learned potential PET-MAD choosing the steps, 2 runs (154 atoms): 11,245 to 54,093 s each on 16 vCPUs (AMD EPYC, Intel Xeon).", "rev-vdW-DF2 single point of a molecule in our DFT code, with a search for lower electronic states, 2 runs (1 to 9 atoms): 21 to 23 s each on 8 vCPUs (AMD EPYC).", "RPBE single point of a molecule in our DFT code, with a search for lower electronic states, 2 runs (1 to 9 atoms): 10 to 13 s each on 8 vCPUs (AMD EPYC).", "HSE06-D3(BJ) single point of a molecule in our DFT code, with a search for lower electronic states, 2 runs (1 to 9 atoms): 10 to 18 s each on 8 vCPUs (AMD EPYC).", "rev-vdW-DF2 single point in our DFT code, with a search for lower electronic states, 4 runs (145 to 153 atoms): 88 to 336 s each on 16 vCPUs (AMD EPYC, Intel Xeon).", "RPBE single point in our DFT code, with a search for lower electronic states, 4 runs (145 to 153 atoms): 66 to 204 s each on 16 vCPUs (AMD EPYC, Intel Xeon).", "HSE06-D3(BJ) single point in our DFT code, with a search for lower electronic states, 2 runs (153 atoms): 23 to 27 s each on one H200.", "HSE06-D3(BJ) single point in our DFT code, with a search for lower electronic states, 2 runs (145 atoms): 33 to 39 s each on one H100.", "r²SCAN+rVV10 force constants by finite differences in our DFT code, 4 runs (145 to 153 atoms): 1,145 to 2,448 s each on 16 vCPUs (AMD EPYC, Intel Xeon).", "r²SCAN+rVV10 force constants by finite differences in our DFT code, 2 runs (1 to 9 atoms): 32 to 284 s each on 8 vCPUs (AMD EPYC)."]}